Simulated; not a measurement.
{"formula": "SrLaScO4", "space_group": "Cmc2_1", "property": "band gap under pressure", "method": {"name": "r²SCAN, from cells of slightly less and more volume with the shape and atoms relaxed, at 0 K", "program": "dft", "known_error": "In our tests of r²SCAN on nine mostly stiff crystals without moments, the gap's dE/d ln V was on average 1.0 eV from the measured one and its dE/dP 7 meV per GPa, though a soft crystal's error per GPa can be many times that."}, "notes": ["The remaining notes are on the crystal's structure and ground state.", "The gap in r²SCAN is typically 20 to 30% too narrow, by our tests."], "caution": "Some of these results are doubtful; see the notes after them.", "structure": {"cell": {"a": 5.686, "b": 12.434, "c": 5.841}, "sites": [["Sr", "4a", 0, 0.1052, 0], ["La", "4a", 0, 0.3916, 0.0285], ["Sc", "4a", 0, 0.2463, 0.5162], ["O", "4a", 0, 0.0832, 0.5735], ["O", "4a", 0, 0.4274, 0.4333], ["O", "8b", 0.2462, 0.2704, 0.7685]], "relaxed_in": "r²SCAN", "starting_structure": "a calculated one from the Materials Project"}, "values": {"gap_slope_with_pressure_meV_per_GPa": 1.0, "gap_slope_with_log_volume_eV": -0.13, "least_direct_gap_slope_with_log_volume_eV": -0.13, "hydrostatic_bulk_modulus_GPa": 128}, "ground_state": {"method": "r²SCAN", "program": "dft", "energy_above_hull_meV_per_atom": 33, "band_gap_eV": 4.23, "magnetic_order": "none"}, "notes_on_the_results": {"notes": ["With 2% less and more volume (steps of 0.02 in ln V), and the shape and atoms relaxed, the pressure changes by +2.69 and −2.44 GPa, which is a bulk modulus of 128 GPa. Each 1% of volume changes a by 0.41%, b by 0.30% and c by 0.29%.", "The r²SCAN gap changes by +2 meV when squeezed and by −3 meV when stretched, so dE/d ln V is −0.13 eV and dE/dP is 1.0 meV per GPa.", "The gap stays direct, so the least direct gap has nearly the same slope.", "A small strain leads to a lower energy, so the structure may be unstable, and these results are for it with its symmetry kept.", "A slope of under 1 eV in the volume is within the method's error, so even its sign is unsure."]}, "run_times": {"this_property": ["r²SCAN relaxation in a fixed cell, 6 runs (14 atoms, 200 k-points): from 13 s (1 step) to 31 s (5 steps) on 16 vCPUs (AMD EPYC), summing to 2.0 min.", "r²SCAN single point with band energies, 3 runs (14 atoms, 48 k-points): from 18 s (bands at 36 k-points) to 19 s (bands at 35 k-points) on 4 vCPUs (AMD EPYC), summing to 55 s.", "Together these used 36 vCPU-minutes."]}}